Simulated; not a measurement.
{"material": "amorphous Al₀.₉Ta₀.₁O₁.₆ on GaN", "family": "amorphous insulators on GaN and silicon carbide", "design": {"channel": "GaN", "host": "Al", "guest": "Ta", "share": 0.1, "nitrogen": 0}, "what": "one cell of amorphous Al₀.₉Ta₀.₁O₁.₆", "formula": "Al41Ta5O74", "method": "Quenched from the melt with the learned potential PET-MAD, which also gave the vibrations, and relaxed with its cell in r²SCAN (our DFT code). The gap with vibrations is from one snapshot, so its difference from the gap at rest is noisy. A gap is at Γ. It passes over one filled level for every 20 anions, and up to as many empty ones that are spread over fewer than ten atoms. The number of empty levels that are passed over is 2 in r²SCAN, 0 in HSE06, and in dielectric-dependent PBE0 0 at rest and 2 in the snapshot. So those four gaps may not all end on the same level. With no empty level passed over in each, and the same filled ones, the gaps would be 4.40, 5.54, 7.31 and 6.75 eV. Our DFT code is version 0.2.0, and VASP is version 6.6.1, in our patched build r10. PET-MAD gives forces in two ways, as the gradient of its energy and by a quicker direct prediction, which needn't agree with it. This cell was quenched with the gradient, and the glasses in the method's own check against measurements with the direct forces. The optical permittivity is from r²SCAN in VASP.", "check_against_measurements": {"summary": "Barriers for holes were compared with 18 photoemission values from three groups, mostly of simple oxides on GaN. A change of insulator within one group's values was 0.63 eV off, against 1.03 eV for predicting no change, but among the metal oxides alone it was hardly better than predicting no change. Barriers for electrons failed the same check (1.6 eV off, no better than no change), and oxynitrides, the interface's own dipole and the other properties are unchecked.", "properties": {"barrier for holes": {"bar": "missed, with an error in a change of 0.63 eV, where 0.5 was allowed and predicting no change gives 1.03", "least_change_taken_as_resolved": "0.65 eV"}}, "failed": {"barrier for electrons": "an error in a change of 1.63 eV, against a bar of 0.50 and 1.60 for predicting no change"}}, "known_limit": "Against 12 measured cases on GaN and SiC, ten of this method's conduction edges were within about 0.8 eV, as often high as low. MgO's was about 3 eV too low, and that of an oxide of Al and Ti 1.5 eV too high. So a change in the barrier for electrons between insulators was no better than predicting none.", "caveats": ["By our own rule, a cell is partly crystallised if its cations' strongest Bragg peak is over half a perfect crystal's. Glassy ones have 0.15 to 0.4 of it, and some lie between.", "The hybrid's gaps of these glasses can miss those of real films by about 2 eV either way. Silica's is 9.9 eV against a measured 8.9 (Afanas'ev and Stesmans, 2000), and MgO's barriers on GaN are 2.3 eV for holes and 0.1 for electrons, against a measured 1.2 and 2.8 (Supardan and colleagues, 2019)."], "quench_ps": 14.4, "partly_crystallised": false, "density_g_cm3": 3.688, "optical_permittivity_zz": 2.837, "gap_ev": {"r2scan": 4.614, "hse06": 5.536, "dielectric_dependent_pbe0": 7.309, "dielectric_dependent_pbe0_with_vibrations": 7.23}, "cations": {"Al": {"anions_around": 4.39, "median_bond_angstrom": 1.797}, "Ta": {"anions_around": 5.8, "median_bond_angstrom": 1.92}}, "largest_force_left_ev_angstrom": 0.052, "structure_from_learned_potential": {"lattice_angstrom": [[11.256, 0.0, 0.0], [0.0, 11.256, 0.0], [0.0, 0.0, 11.256]], "sites_fractional": [["O", 0.1133, 0.951, 0.6226], ["Al", 0.5066, 0.7206, 0.4264], ["O", 0.3491, 0.1813, 0.6327], ["O", 0.4512, 0.5911, 0.9059], ["Al", 0.6104, 0.604, 0.899], ["O", 0.8911, 0.2624, 0.8283], ["Al", 0.8183, 0.1827, 0.9339], ["O", 0.1077, 0.5555, 0.5574], ["O", 0.5549, 0.8257, 0.5347], ["Al", 0.8584, 0.6889, 0.3262], ["O", 0.2976, 0.9789, 0.4627], ["O", 0.3461, 0.9639, 0.199], ["O", 0.5325, 0.5809, 0.4832], ["Ta", 0.5785, 0.4224, 0.4683], ["O", 0.1661, 0.0494, 0.0233], ["O", 0.0463, 0.7954, 0.0289], ["O", 0.0473, 0.9345, 0.844], ["O", 0.5011, 0.3351, 0.5761], ["Al", 0.7506, 0.4387, 0.0102], ["Al", 0.7956, 0.2739, 0.2831], ["O", 0.1418, 0.1459, 0.4568], ["O", 0.9292, 0.2592, 0.5896], ["O", 0.7715, 0.5644, 0.2788], ["O", 0.2444, 0.507, 0.0406], ["O", 0.2809, 0.3172, 0.8619], ["Al", 0.4056, 0.522, 0.0398], ["Al", 0.3697, 0.6833, 0.8092], ["O", 0.8719, 0.564, 0.0426], ["Al", 0.1961, 0.239, 0.3233], ["Al", 0.1708, 0.4415, 0.1707], ["O", 0.6238, 0.6413, 0.7326], ["Al", 0.1571, 0.0088, 0.7633], ["O", 0.7173, 0.4893, 0.8614], ["Al", 0.8487, 0.9203, 0.4763], ["Al", 0.6405, 0.6238, 0.1873], ["O", 0.6925, 0.8812, 0.7654], ["O", 0.9436, 0.115, 0.0108], ["Al", 0.7423, 0.5342, 0.7116], ["O", 0.1425, 0.8782, 0.3407], ["Al", 0.0917, 0.5174, 0.3956], ["O", 0.7288, 0.0646, 0.8809], ["O", 0.6259, 0.7528, 0.9459], ["O", 0.5035, 0.9788, 0.944], ["Al", 0.5906, 0.7871, 0.689], ["O", 0.4461, 0.8119, 0.7587], ["Al", 0.1939, 0.7493, 0.002], ["O", 0.6049, 0.9694, 0.3309], ["Al", 0.6357, 0.0761, 0.2181], ["O", 0.4653, 0.3784, 0.039], ["Al", 0.4454, 0.9658, 0.7977], ["Al", 0.2992, 0.8944, 0.3324], ["O", 0.1231, 0.3594, 0.4155], ["O", 0.5438, 0.0299, 0.6981], ["O", 0.3657, 0.7548, 0.3619], ["O", 0.2189, 0.5476, 0.3009], ["Al", 0.1238, 0.9864, 0.4663], ["Al", 0.3571, 0.1215, 0.4888], ["O", 0.9278, 0.2317, 0.3504], ["O", 0.3036, 0.0385, 0.8126], ["O", 0.6984, 0.2783, 0.9861], ["O", 0.5445, 0.1938, 0.1768], ["O", 0.5057, 0.2325, 0.8156], ["Al", 0.5243, 0.189, 0.6514], ["Ta", 0.5236, 0.2414, 0.9768], ["O", 0.8761, 0.5877, 0.6751], ["O", 0.1197, 0.1614, 0.7466], ["O", 0.0923, 0.1602, 0.2247], ["Al", 0.3141, 0.6559, 0.2481], ["O", 0.5886, 0.7289, 0.295], ["O", 0.2141, 0.7454, 0.1617], ["Al", 0.072, 0.8236, 0.2058], ["Al", 0.4254, 0.2811, 0.2471], ["Al", 0.2762, 0.2039, 0.7653], ["O", 0.744, 0.743, 0.1466], ["O", 0.7844, 0.123, 0.2352], ["O", 0.964, 0.0055, 0.4154], ["O", 0.2222, 0.6783, 0.8678], ["O", 0.513, 0.1128, 0.4967], ["O", 0.8941, 0.0325, 0.7033], ["O", 0.2738, 0.3292, 0.2107], ["Al", 0.8839, 0.7268, 0.0658], ["Al", 0.6799, 0.8501, 0.248], ["O", 0.0289, 0.4711, 0.2415], ["Al", 0.7733, 0.2899, 0.5707], ["Al", 0.962, 0.1779, 0.7248], ["O", 0.0574, 0.733, 0.7008], ["O", 0.9602, 0.7114, 0.2105], ["O", 0.846, 0.8653, 0.9783], ["Ta", 0.6776, 0.9071, 0.9488], ["O", 0.1031, 0.4758, 0.8152], ["O", 0.7143, 0.4333, 0.5954], ["O", 0.7967, 0.8284, 0.3598], ["O", 0.9056, 0.8182, 0.5768], ["O", 0.9836, 0.9551, 0.1707], ["O", 0.9597, 0.6248, 0.4252], ["O", 0.658, 0.9548, 0.119], ["O", 0.633, 0.5377, 0.057], ["Al", 0.9875, 0.9518, 0.9994], ["Al", 0.9509, 0.0818, 0.2721], ["Al", 0.8902, 0.5009, 0.1858], ["Al", 0.9835, 0.8866, 0.6989], ["O", 0.7173, 0.3097, 0.4165], ["O", 0.0998, 0.3318, 0.0459], ["O", 0.8103, 0.3693, 0.1572], ["O", 0.3085, 0.851, 0.9696], ["O", 0.7311, 0.9907, 0.5455], ["O", 0.4361, 0.605, 0.1665], ["O", 0.508, 0.3902, 0.3207], ["Al", 0.5881, 0.9796, 0.489], ["Al", 0.0802, 0.1785, 0.0691], ["O", 0.3843, 0.1575, 0.0252], ["O", 0.6919, 0.1909, 0.6563], ["Al", 0.7244, 0.0362, 0.7073], ["Al", 0.9616, 0.6651, 0.5795], ["Al", 0.0244, 0.2513, 0.4681], ["Al", 0.1777, 0.4035, 0.9299], ["Ta", 0.1557, 0.5949, 0.715], ["Ta", 0.3279, 0.0006, 0.0398], ["O", 0.3181, 0.6068, 0.6831], ["O", 0.3451, 0.1937, 0.3531]]}, "structure_after_r2scan": {"lattice_angstrom": [[11.316, 0.347, 0.109], [0.347, 11.497, -0.048], [0.109, -0.048, 11.069]], "sites_fractional": [["O", 0.1156, 0.9466, 0.6226], ["Al", 0.514, 0.7212, 0.4211], ["O", 0.3439, 0.1854, 0.6274], ["O", 0.4575, 0.5966, 0.9093], ["Al", 0.6152, 0.6072, 0.9061], ["O", 0.8726, 0.2543, 0.8272], ["Al", 0.8093, 0.1712, 0.9333], ["O", 0.1153, 0.5613, 0.5626], ["O", 0.5623, 0.8219, 0.5317], ["Al", 0.8724, 0.6873, 0.3251], ["O", 0.3004, 0.9816, 0.4659], ["O", 0.3487, 0.962, 0.2], ["O", 0.5375, 0.5823, 0.4763], ["Ta", 0.5668, 0.4205, 0.4735], ["O", 0.1695, 0.0525, 0.0189], ["O", 0.0543, 0.8049, 0.0306], ["O", 0.0509, 0.9367, 0.8452], ["O", 0.495, 0.3401, 0.589], ["Al", 0.7246, 0.4131, 0.0094], ["Al", 0.7899, 0.2791, 0.2774], ["O", 0.1295, 0.1465, 0.4537], ["O", 0.9177, 0.2542, 0.5904], ["O", 0.794, 0.5674, 0.2696], ["O", 0.2401, 0.4965, 0.0372], ["O", 0.2781, 0.305, 0.861], ["Al", 0.3979, 0.521, 0.0342], ["Al", 0.3783, 0.6882, 0.8076], ["O", 0.903, 0.5826, 0.0377], ["Al", 0.185, 0.2381, 0.3178], ["Al", 0.181, 0.4571, 0.1813], ["O", 0.6285, 0.6414, 0.7378], ["Al", 0.1574, 0.0065, 0.7633], ["O", 0.7155, 0.4806, 0.865], ["Al", 0.8523, 0.9166, 0.4742], ["Al", 0.6749, 0.633, 0.1828], ["O", 0.692, 0.8785, 0.7648], ["O", 0.9394, 0.1123, 0.0081], ["Al", 0.7438, 0.5274, 0.7129], ["O", 0.1479, 0.8869, 0.3441], ["Al", 0.089, 0.5169, 0.4031], ["O", 0.7231, 0.0589, 0.8788], ["O", 0.6315, 0.7536, 0.9517], ["O", 0.5019, 0.9813, 0.9403], ["Al", 0.597, 0.7837, 0.6879], ["O", 0.4514, 0.8128, 0.7574], ["Al", 0.2036, 0.7605, 0.0048], ["O", 0.6083, 0.9705, 0.3357], ["Al", 0.6358, 0.0788, 0.2249], ["O", 0.4688, 0.381, 0.0214], ["Al", 0.4473, 0.965, 0.7916], ["Al", 0.3036, 0.8956, 0.3352], ["O", 0.1121, 0.3596, 0.42], ["O", 0.5395, 0.0229, 0.6815], ["O", 0.3692, 0.7553, 0.3648], ["O", 0.2144, 0.5549, 0.3099], ["Al", 0.121, 0.9919, 0.4679], ["Al", 0.3562, 0.1193, 0.4854], ["O", 0.9207, 0.2381, 0.348], ["O", 0.3028, 0.0377, 0.8036], ["O", 0.6861, 0.2638, 0.9925], ["O", 0.5383, 0.1937, 0.1809], ["O", 0.5029, 0.2167, 0.813], ["Al", 0.5173, 0.189, 0.6459], ["Ta", 0.5114, 0.2324, 0.9755], ["O", 0.8698, 0.5871, 0.6725], ["O", 0.1115, 0.1566, 0.7448], ["O", 0.0869, 0.1622, 0.2194], ["Al", 0.3099, 0.6577, 0.2574], ["O", 0.5941, 0.731, 0.2838], ["O", 0.2191, 0.7525, 0.1658], ["Al", 0.0773, 0.8347, 0.2108], ["Al", 0.4154, 0.2763, 0.2553], ["Al", 0.2645, 0.1977, 0.7607], ["O", 0.7616, 0.7524, 0.1451], ["O", 0.7808, 0.1297, 0.235], ["O", 0.959, 0.0078, 0.4162], ["O", 0.2325, 0.6814, 0.8731], ["O", 0.5119, 0.1186, 0.4881], ["O", 0.8929, 0.0297, 0.7034], ["O", 0.2667, 0.3304, 0.2129], ["Al", 0.9066, 0.733, 0.0677], ["Al", 0.6845, 0.8526, 0.2503], ["O", 0.0341, 0.4724, 0.2385], ["Al", 0.7624, 0.2845, 0.5726], ["Al", 0.9537, 0.1717, 0.7238], ["O", 0.0518, 0.7306, 0.716], ["O", 0.9763, 0.7262, 0.2189], ["O", 0.8522, 0.8683, 0.9753], ["Ta", 0.6831, 0.9022, 0.95], ["O", 0.1171, 0.4823, 0.813], ["O", 0.7073, 0.4275, 0.6017], ["O", 0.7983, 0.8229, 0.3639], ["O", 0.9165, 0.819, 0.5767], ["O", 0.9853, 0.963, 0.1721], ["O", 0.9601, 0.6195, 0.433], ["O", 0.6606, 0.9595, 0.1201], ["O", 0.6414, 0.5413, 0.0644], ["Al", 0.9864, 0.9539, 0.0003], ["Al", 0.9493, 0.0876, 0.2733], ["Al", 0.9034, 0.4941, 0.1632], ["Al", 0.9886, 0.886, 0.7012], ["O", 0.7073, 0.3135, 0.4139], ["O", 0.084, 0.3239, 0.029], ["O", 0.8121, 0.3715, 0.1452], ["O", 0.3135, 0.8559, 0.9673], ["O", 0.731, 0.9846, 0.5465], ["O", 0.4172, 0.5924, 0.1667], ["O", 0.4871, 0.3823, 0.3342], ["Al", 0.5854, 0.9797, 0.5001], ["Al", 0.0738, 0.1785, 0.061], ["O", 0.3764, 0.1593, 0.0344], ["O", 0.6842, 0.1839, 0.6522], ["Al", 0.7246, 0.0323, 0.7059], ["Al", 0.9631, 0.6643, 0.5892], ["Al", 0.0143, 0.2566, 0.4679], ["Al", 0.1735, 0.3967, 0.9304], ["Ta", 0.167, 0.6012, 0.7196], ["Ta", 0.3311, 0.0018, 0.04], ["O", 0.3279, 0.6148, 0.6805], ["O", 0.3326, 0.1866, 0.3491]]}, "run_times": ["r²SCAN and HSE06 on the channel's crystal in our DFT code (4 atoms): 11 s on 16 vCPUs (Intel Xeon).", "melt and quench of the insulator on the channel with PET-MAD, 10 runs (302 atoms): 1,329 to 1,986 s each on 16 vCPUs (AMD EPYC).", "r²SCAN relaxation of the stack in our DFT code, 10 runs (392 atoms): 284 to 686 s each on 16 vCPUs (AMD EPYC, Intel Xeon).", "melt, quench and vibrations of the glass with PET-MAD, on its energy's gradient, 6 runs (120 atoms): 2,343 to 4,882 s each on 4 vCPUs (AMD EPYC, Intel Xeon).", "r²SCAN relaxation of the glass in our DFT code, 6 runs (120 atoms): 90 to 386 s each on 16 vCPUs (AMD EPYC, Intel Xeon).", "levels of the glass in our DFT code, once with HSE06 and twice with dielectric-dependent PBE0, 6 runs (120 atoms): 142 to 368 s each on 16 vCPUs (AMD EPYC)."]}